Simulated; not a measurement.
{"formula": "YAgTe2", "space_group": "Amm2", "property": "plasma frequency and Fermi velocity", "method": {"name": "r²SCAN+rVV10", "program": "The DFT code and BoltzTraP2 26.3.1", "known_error": "In our tests on 28 metals, its plasma frequencies missed the measured ones by 13% in the median and were mostly too high, most of all in the magnets Fe and FeSn, at 1.7 and 2.6 times the measured."}, "notes": ["BoltzTraP2 interpolated the bands from 791 irreducible k-points. The sums over the Fermi surface are at 300 K, without spin–orbit coupling. The plasma frequency is Drude's, unscreened. All electrons are taken to have one mean free path λ, which isn't calculated. Correlations that make electrons heavier are left out."], "caution": "Some of these results are doubtful; see the notes after them.", "values": {"plasma_frequency_eV": 2.72, "rms_fermi_velocity_1e5_m_per_s": 6.68, "resistivity_times_mean_free_path_1e-16_ohm_m2": 47.2, "lowest_plasma_frequency_eV": 0.43, "highest_plasma_frequency_eV": 3.33, "resistivity_times_mean_free_path_along_best_axis_1e-16_ohm_m2": 31.0, "resistivity_times_mean_free_path_along_worst_axis_1e-16_ohm_m2": null}, "structure": {"cell": {"a": 4.174, "b": 4.015, "c": 13.348}, "sites": [["Ag", "2a", 0, 0, 0], ["Y", "2b", 0.5, 0, 0.2004], ["Te", "2a", 0, 0, 0.7858], ["Te", "2b", 0.5, 0, 0.5255]], "relaxed_in": "r²SCAN+rVV10", "starting_structure": "a calculated one from the Alexandria database"}, "ground_state": {"method": "r²SCAN+rVV10", "program": "dft", "energy_above_hull_meV_per_atom": 72, "magnetic_order": "none"}, "notes_on_the_results": {"notes": ["The plasma frequency is 3.33 eV along a, 3.32 along b and 0.43 along c, with a root mean square of 2.72. On their own k-mesh, these sums have 0.18 states per eV and atom at the Fermi level.", "The resistivity times λ is 31.0 × 10⁻¹⁶ Ω m² along b, 32.7 along a and 1400 along c, with a harmonic mean of 47.2. A product of over 999 isn't given as a value, since it is only rough, and the k-mesh's noise can make it far too low.", "The remaining notes are on the crystal's structure and ground state.", "Another structure of this formula, one from the Materials Project in space group P-42_1m, lies 70 meV per atom below the crystal."]}, "run_times": {"this_property": ["r²SCAN+rVV10 single point with band energies (4 atoms, 400 k-points, bands at 132 k-points): 30 s on 4 vCPUs (Intel Xeon).", "r²SCAN+rVV10 single point with band energies, 4 runs (4 atoms, 400 k-points): from 6 s (bands at 316 k-points) to 20 s (bands at 320 k-points) on 16 vCPUs, summing to 51 s.", "BoltzTraP2, band interpolation and Boltzmann transport, 3 runs (4 atoms, 2 bands): from 3 s (132 irreducible k-points) to 5 s (791 irreducible k-points) on 4 vCPUs (AMD EPYC), summing to 12 s.", "Together these used 16 vCPU-minutes."]}}